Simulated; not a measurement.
{"formula": "TmAgSi", "space_group": "P-62m", "property": "Seebeck coefficient against doping and temperature", "of": {"carriers": "holes"}, "method": {"name": "Boltzmann equation at a constant relaxation time, on HSE06's bands without spin–orbit coupling, as our own script fitted them to its levels and r²SCAN's", "program": "Our DFT code and BoltzTraP2 26.3.1", "known_error": "In our tests on five undoped semimetals at 300 K, it had the wrong sign in two, and missed the measured coefficients by 8 to 79 μV/K, while it gave another, Fe₂VAl, a false gap of about 1 eV. In later tests with our DFT code on ScAs and WSi₂, whose bands overlap by over 1 eV, it had the right signs, and missed their small coefficients by up to 7 μV/K. Our only test on a doped crystal whose bands overlap by over 0.1 eV in r²SCAN was Cu₃SbSe₄, which is really a semiconductor, and there it missed measured coefficients by up to 370 μV/K. Those tests were with spin–orbit coupling."}, "notes": ["BoltzTraP2 interpolated the bands from 506 k-points that symmetry leaves distinct, and misses further points near the edges by about 3 meV.", "Each mass is that of one parabolic band with as many holes and the same conductivity or Seebeck coefficient. Those are of the holes alone, and count the undoped crystal's own among them.", "The values without an axis are for grains of all orientations side by side.", "While one sign of carrier conducts, the coefficient depends on how the relaxation time changes with energy, and not on its length. The second set of values has scattering in proportion to the density of states, which in doped crystals missed measurements by more, nearly always falling short, and sometimes had the wrong sign. Among undoped semimetals it had the measured sign in CoSi, NbP, NbAs, TaAs and ScAs, but on r²SCAN's bands not in Fe₂VAl.", "Doping only moves the Fermi level in the static crystal's bands, which is crude at 10²¹ per cm³. Phonon drag and polarons are left out, and whether the crystal can be so doped or so heated isn't calculated.", "The remaining notes are on the crystal's structure and ground state.", "Tm is calculated as trivalent, with its 4f electrons held in the core, so their moment and levels are left out. Its PAW file is pslibrary's, regenerated with an added f projector that was set by agreement with VASP."], "caution": "Some of these results are doubtful; see the notes after them.", "values": {"net_doping_per_cm3": [1e+18, 1e+19, 1e+20, 1e+21], "seebeck_coefficient_microvolt_per_K": {"300 K": [-15, -15, -13, 36], "600 K": [-17, -17, -11, 48], "900 K": [-12, -11, -5, 54]}, "seebeck_coefficient_with_scattering_by_density_of_states_microvolt_per_K": {"300 K": [-21, -21, -18, 39], "600 K": [-30, -29, -24, 38], "900 K": [-27, -26, -22, 28]}, "seebeck_coefficient_by_axis_microvolt_per_K": {"a": {"300 K": [-3, -3, 0, 39], "600 K": [1, 1, 8, 57], "900 K": [9, 10, 18, 69]}, "c": {"300 K": [-23, -23, -21, 33], "600 K": [-28, -28, -24, 40], "900 K": [-26, -25, -20, 42]}}, "conductivity_over_relaxation_time_1e18_per_ohm_m_s": {"300 K": [42, 41, 40, 53], "600 K": [45, 45, 44, 56], "900 K": [50, 50, 50, 61]}, "conductivity_over_relaxation_time_by_axis_1e18_per_ohm_m_s": {"a": {"300 K": [24, 24, 24, 37], "600 K": [26, 26, 26, 40], "900 K": [30, 30, 30, 43]}, "c": {"300 K": [77, 77, 73, 84], "600 K": [83, 82, 79, 89], "900 K": [91, 91, 89, 97]}}, "undoped_seebeck_coefficient_microvolt_per_K": {"300 K": -15, "600 K": -17, "900 K": -12}, "undoped_seebeck_coefficient_with_scattering_by_density_of_states_microvolt_per_K": {"300 K": -21, "600 K": -30, "900 K": -27}, "undoped_seebeck_coefficient_by_axis_microvolt_per_K": {"a": {"300 K": -3, "600 K": 1, "900 K": 9}, "c": {"300 K": -23, "600 K": -28, "900 K": -26}}, "undoped_conductivity_over_relaxation_time_1e18_per_ohm_m_s": {"300 K": 42, "600 K": 45, "900 K": 50}, "undoped_conductivity_over_relaxation_time_by_axis_1e18_per_ohm_m_s": {"a": {"300 K": 24, "600 K": 26, "900 K": 30}, "c": {"300 K": 77, "600 K": 83, "900 K": 91}}, "undoped_carriers_of_each_sign_per_cm3": {"300 K": 2.3e+20, "600 K": 2.8e+20, "900 K": 3.5e+20}, "fermi_level_below_the_valence_band_top_eV": {"300 K": [0.16, 0.16, 0.18, 0.34], "600 K": [0.16, 0.16, 0.18, 0.34], "900 K": [0.15, 0.16, 0.17, 0.33]}, "conductivity_mass_in_electron_masses": {"300 K": [0.44, 0.44, 0.46, 0.54], "600 K": [0.47, 0.47, 0.48, 0.55], "900 K": [0.5, 0.5, 0.51, 0.56]}, "seebeck_mass_in_electron_masses": {"300 K": [0.79, 0.8, 0.86, 1.4], "600 K": [0.95, 0.96, 1.0, 1.2], "900 K": [1.1, 1.1, 1.1, 1.2]}, "highest_power_factor_over_relaxation_time_1e10_W_per_m_K2_s": {"300 K": 6.7, "600 K": 13, "900 K": 18}, "doping_at_that_power_factor_per_cm3": {"300 K": 1e+21, "600 K": 1e+21, "900 K": 1e+21}, "seebeck_coefficient_at_that_power_factor_microvolt_per_K": {"300 K": 36, "600 K": 48, "900 K": 54}, "overlap_of_these_bands_eV": 0.3}, "structure": {"cell": {"a": 6.951, "c": 4.129}, "sites": [["Tm", "3f", 0.4182, 0, 0], ["Ag", "3g", 0.7485, 0, 0.5], ["Si", "1a", 0, 0, 0], ["Si", "2d", "1/3", "2/3", 0.5]], "relaxed_in": "r²SCAN", "starting_structure": "a calculated one from the Materials Project"}, "ground_state": {"method": "r²SCAN", "program": "our DFT code", "energy_above_hull_meV_per_atom": 0, "magnetic_order_without_4f_moments": "none"}, "notes_on_the_results": {"notes": ["The bands are r²SCAN's, corrected by a fit to HSE06's own levels at 57 k-points. Near the edges the fit misses a point that is left out of it by about 8 meV, on average.", "The bands have an overlap of 0.30 eV, against an overlap of 0.30 eV in r²SCAN. A narrow gap or an overlap can change much with the method, and these results with it. The 4f electrons of Tm are held in the core. That leaves out their moments, which would scatter the carriers, and their levels, which may lie in the gap and trap them.", "Within 0.3 eV of their top, the valence bands have maxima at a point near k = (0, 0, 0.1) (2 valleys) and at Γ (one valley, shared by 2 bands, 0.03 eV lower). Here k is in the reciprocal axes of the conventional cell. Valleys with a barrier of under 15 meV between them count as one.", "These bands leave out spin–orbit coupling, which our DFT code can't give with the PAW files that we made to hold 4f in the core. It would change the coefficient wherever it splits or moves a band's edge. In VASP's r²SCAN, the bands have an overlap of 0.32 eV with it, and an overlap of 0.31 eV without.", "If the real crystal has a gap, even HSE06 may leave it too narrow or closed, since the structure was relaxed without one, which can move the bonds that set it.", "The undoped crystal's own electrons and holes change the coefficient by 10 μV/K or more up to 10²⁰ per cm³ at 300 K, up to 10²¹ at 600 K and up to 10²¹ at 900 K, and the second set's often at heavier doping and lower temperature too. Those values, of which some even have their sign reversed, hang on the overlap, and on giving electrons and holes the same relaxation time.", "The undoped values hang on the overlap, and the coefficient above all on the assumption that electrons and holes have the same relaxation time.", "The highest power factor is sought among the dopings of 10¹⁷ to 10²¹ per cm³ that give the coefficient the carriers' own sign, and leave the Fermi level within 0.5 eV of the overlap. At 300, 600 and 900 K it is still rising at one of those limits. At 300, 600 and 900 K its coefficient is under 100 μV/K in size, so the carriers' own conduction of heat would leave a poor thermoelectric.", "The remaining notes are on the crystal's structure and ground state.", "Learned potentials relaxed some other structures of this formula and put them higher, and DFT didn't calculate them, so one may still be lower."]}, "run_times": {"this_property": ["Our DFT code, r²SCAN single point with band energies, 5 runs (9 atoms, 360 k-points): from 17 s (bands at 9 k-points) to 30 s (bands at 1 k-point) on 4 vCPUs, summing to 2.0 min.", "Our DFT code, r²SCAN single point with band energies, 2 runs (9 atoms, 360 k-points): 11 s (bands at 249 k-points) and 34 s (bands at 191 k-points) on 16 vCPUs (AMD EPYC).", "Gaussian-process model of a hybrid's correction to the bands, 3 runs: 3 s each on 4 vCPUs (AMD EPYC), summing to 9 s.", "Our DFT code, HSE06 single point with band energies, 2 runs (9 atoms, 45 k-points, light settings): 2.8 min (bands at 28 k-points) and 3.4 min (bands at 20 k-points) on 16 vCPUs.", "BoltzTraP2, band interpolation and Boltzmann transport (9 atoms, 9 bands, 506 irreducible k-points): 30 s on 4 vCPUs (AMD EPYC).", "BoltzTraP2, band interpolation and search for valleys (9 atoms, 9 bands, 506 irreducible k-points): 25 s on 4 vCPUs (AMD EPYC).", "Together these used 2.0 vCPU-hours."]}}